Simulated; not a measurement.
{"formula": "Ba2ZrW2N6", "space_group": "R-3m", "property": "orbital make-up of the electronic states", "method": {"name": "r²SCAN, with Löwdin's projections of the states", "program": "our DFT code", "known_error": "In our tests on 61 crystals, our DFT code and VASP agreed within 0.05 eV on a centre and 1 point on a share nine times in ten, but another choice of orbitals often changes a share by 10 to 60% of itself, and typically moves a centre by 0.1 eV, or by 0.3 for an early metal's d and 0.7 for a metal's p."}, "notes": ["Our DFT code projects the states on free atoms' orbitals, made orthogonal by Löwdin's method, and our own script averages over energy, so counts and shares are approximate.", "A shell's centre is the mean energy of the middle 80% of its filled states, over all its element's atoms, and its marks are the means around their 10% and 90% points. Its count includes its share of the bonds, so a formally empty shell has one too.", "What a shell has below the lowest energy that is counted, as in the 2s bands of N, O and F, is left out, so its count can be short.", "Energies are from the valence-band top, and states are counted down to −12 eV, or −17 for Ba 5p. A shell may have gaps between its marks, so its centre is a mean and needn't be a level. Weight in a distant band can pull a mark far out, and the centre too.", "The shares of the highest filled and the lowest empty state are means over any states that are degenerate with them. Those within 0.3 eV can differ, since a flatter band nearby can outweigh that state.", "The rest of the states lies in shells that aren't named, such as most elements' outer s, or in no orbital, as between the atoms. Most metals' empty p shells aren't projected on, so their neighbours' counts and shares take in part of that weight.", "The empty d shell of Ba is projected on for the shares, and not for the counts.", "The d shell of Ba is wide enough to take in part of the neighbours' states, so its weight in the filled states can be too high.", "These states are calculated without spin–orbit coupling, which would split Ba 5p and W 5d.", "The remaining notes are on the crystal's structure and ground state.", "The gap in r²SCAN is typically 20 to 30% too narrow, by our tests."], "values": {"filled_shells": {"Ba 5p": {"electrons_per_atom": 6.0, "centre_eV": -12.59, "lower_mark_eV": -13.4, "upper_mark_eV": -12.3}, "Zr 4d": {"electrons_per_atom": 1.9, "centre_eV": -3.25, "lower_mark_eV": -4.3, "upper_mark_eV": -1.5}, "W 5d": {"electrons_per_atom": 3.9, "centre_eV": -3.2, "lower_mark_eV": -4.3, "upper_mark_eV": -1.8}, "N 2p": {"electrons_per_atom": 4.2, "centre_eV": -2.41, "lower_mark_eV": -4.2, "upper_mark_eV": -0.8}}, "shares_within_0.3_eV_of_the_valence_band_top_percent": {"N 2p": 94, "Ba 5d": 3, "the rest": 3}, "shares_within_0.3_eV_of_the_conduction_band_bottom_percent": {"W 5d": 41, "Zr 4d": 30, "N 2p": 16, "Ba 5d": 8, "the rest": 5}, "shares_of_the_highest_filled_state_percent": {"N 2p": 98, "the rest": 2}, "shares_of_the_lowest_empty_state_percent": {"W 5d": 41, "Zr 4d": 32, "N 2p": 13, "Ba 5d": 9, "the rest": 5}}, "structure": {"cell": {"a": 6.132, "c": 18.207}, "sites": [["Ba", "6c", 0, 0, 0.2268], ["Zr", "3a", 0, 0, 0], ["W", "6c", 0, 0, 0.4266], ["N", "18h", 0.1653, 0.8347, 0.0726]], "relaxed_in": "r²SCAN", "starting_structure": "a calculated one from the Alexandria database"}, "ground_state": {"method": "r²SCAN", "program": "our DFT code", "energy_above_hull_meV_per_atom": 39, "magnetic_order": "none"}, "notes_on_the_results": {"notes": ["The highest energy at which Ba 5p holds most of the states is −12.14 eV, and the next band begins 7.50 eV above that."]}, "run_times": {"this_property": ["Our DFT code, r²SCAN single point with density of states, 2 runs (11 atoms, 5×5×5 k-mesh, 11×11×11 k-mesh for the density of states): 15 to 16 s each on 16 vCPUs (AMD EPYC).", "Of these, the runs added for the analysis of the shells (methods run: r²SCAN) used 4.0 vCPU-minutes.", "Of these, the runs added for the analysis of the band edges (methods run: r²SCAN) used 4.3 vCPU-minutes.", "A calculation may also rest on runs that weren't added for it."]}}